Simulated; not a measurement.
{"formula": "LiAl(PO4)(OH)", "space_group": "P-1", "property": "dielectric response", "method": {"name": "r²SCAN perturbation theory, at 0 K", "program": "dft", "known_error": "In our tests against measurements, in r²SCAN, electronic permittivities of main-group and closed-shell compounds were typically 4% too high (65 crystals), and static ones under 20 were 4% off (85, mostly measured at room temperature), but no tested crystal was molecular or hydrogen-bonded."}, "notes": ["Harmonic stretches of bonds to H lie several per cent above the real ones.", "Any group that turns in the real crystal, and would add to the static permittivity, is held here in one orientation.", "The indices and the reflectance, at normal incidence, hold well below the gap and above the vibrations, and the polarisability is by Clausius and Mossotti's relation. A single permittivity is a mean over directions, and the single index and the reflectance follow from the mean electronic permittivity. The principal indices are listed lowest first, and the birefringence is their spread.", "Tensors have x along a and y in the plane of a and b, and a Born tensor is that of the atom at its site's listed position, with a row for each direction of the field. An element's sites are numbered in the structure's order.", "The listed frequencies are harmonic, at Γ and transverse, with each degenerate set given once. Stability away from Γ wasn't calculated.", "The remaining notes are on the crystal's structure and ground state.", "The gap in r²SCAN is typically 20 to 30% too narrow, by our tests."], "values": {"static_permittivity": 6.89, "electronic_permittivity": 2.64, "ionic_permittivity": 4.25, "refractive_index": 1.62, "principal_refractive_indices": [1.612, 1.62, 1.64], "birefringence": 0.029, "reflectance_below_the_gap": 0.057, "electronic_polarisability_Å3_per_formula_unit": 6.77, "static_permittivity_tensor": [[6.78, -0.12, -0.24], [-0.12, 6.63, -0.23], [-0.24, -0.23, 7.25]], "electronic_permittivity_tensor": [[2.68, 0.02, 0.01], [0.02, 2.63, 0.01], [0.01, 0.01, 2.6]], "born_charges_e": [{"site": "Li", "mean": 1.09, "tensor": [[1.16, -0.01, -0.02], [-0.06, 1.1, -0.03], [-0.02, -0.06, 1.02]]}, {"site": "Al1", "mean": 3.13, "tensor": [[3.48, -0.08, -0.03], [0.08, 2.82, 0.08], [0.18, 0.4, 3.08]]}, {"site": "Al2", "mean": 3.23, "tensor": [[2.93, -0.16, -0.04], [0.07, 3.59, 0.05], [0.32, -0.14, 3.18]]}, {"site": "H", "mean": 0.55, "tensor": [[0.79, 0.16, 0.05], [0.16, 0.44, 0.05], [-0.01, 0.01, 0.41]]}, {"site": "P", "mean": 3.44, "tensor": [[3.43, 0.06, 0.16], [-0.09, 3.55, 0.05], [-0.01, 0.05, 3.34]]}, {"site": "O1", "mean": -1.71, "tensor": [[-2.16, 0.09, 0.56], [0.1, -1.43, -0.05], [0.54, -0.09, -1.53]]}, {"site": "O2", "mean": -1.48, "tensor": [[-1.51, -0.06, 0.16], [-0.09, -1.29, 0.13], [0.15, 0.16, -1.65]]}, {"site": "O3", "mean": -1.71, "tensor": [[-1.5, 0.14, -0.19], [0.14, -1.98, 0.6], [-0.22, 0.63, -1.66]]}, {"site": "O4", "mean": -1.67, "tensor": [[-1.31, 0.04, -0.08], [0.08, -2.2, -0.59], [-0.08, -0.61, -1.51]]}, {"site": "O5", "mean": -1.69, "tensor": [[-2.1, -0.3, -0.61], [-0.31, -1.4, -0.22], [-0.6, -0.22, -1.56]]}], "infrared_active_frequencies_cm-1": [196, 198, 247, 295, 323, 326, 357, 361, 375, 398, 414, 452, 468, 497, 524, 582, 594, 602, 627, 659, 810, 999, 1057, 1076, 1088, 1182, 3550], "permittivity_that_each_adds": [0.16, 0.03, 0.3, 0.05, 0.25, 0.22, 0.25, 0.05, 0.39, 0.16, 0.28, 0.58, 0.48, 0.14, 0.03, 0.08, 0.07, 0.12, 0.02, 0.0, 0.1, 0.09, 0.09, 0.15, 0.12, 0.02, 0.01], "other_optical_frequencies_cm-1": [142, 181, 204, 259, 282, 299, 316, 329, 402, 418, 426, 478, 493, 545, 596, 622, 642, 814, 1002, 1045, 1054, 1111, 1195, 3543], "highest_polar_longitudinal_frequency_cm-1": 3574}, "measured": ["Measured: refractive index 1.613 (montebrasite, at 589 nm, least principal value).", "Measured: refractive index 1.648 (at 589 nm, greatest principal value).", "Measured: refractive index 1.636 (montebrasite, at 589 nm, greatest principal value)."], "structure": {"cell": {"a": 5.032, "b": 5.192, "c": 7.037, "alpha": 106.55, "beta": 109.33, "gamma": 97.93}, "sites": [["Li", "2i", 0.2508, 0.6088, 0.1837], ["Al", "1a", 0, 0, 0], ["Al", "1b", 0, 0, 0.5], ["H", "2i", 0.3407, 0.0703, 0.347], ["P", "2i", 0.3255, 0.6411, 0.7674], ["O", "2i", 0.1211, 0.673, 0.8905], ["O", "2i", 0.139, 0.9594, 0.2746], ["O", "2i", 0.2611, 0.7902, 0.6047], ["O", "2i", 0.3034, 0.3319, 0.6611], ["O", "2i", 0.3562, 0.2392, 0.0724]], "relaxed_in": "r²SCAN", "starting_structure": "a measured one from the Crystallography Open Database"}, "ground_state": {"method": "r²SCAN", "program": "dft", "energy_above_hull_meV_per_atom": 0, "magnetic_order": "none"}, "notes_on_the_results": {"notes": ["Of the 4.25 that the ions add to the mean permittivity, 0.58 comes from the vibration at 452 cm⁻¹ (kinetic energy 45% Al, 41% O and 10% Li), 0.48 from that at 468 cm⁻¹ (62% O and 27% Al) and 0.39 from that at 375 cm⁻¹ (63% Al, 24% O and 11% Li). The lowest vibration that adds 0.1 or more is at 196 cm⁻¹ (76% O and 15% Li), and adds 0.16. The polar vibrations' mean frequency, weighted by what each adds and taken over inverse squares, is 378 cm⁻¹.", "The lowest optical vibration's kinetic energy is 88% O and 11% P, and the highest one's 94% H.", "The structure's symmetry forbids piezoelectricity."]}, "run_times": {"this_property": ["r²SCAN DFPT Γ-point phonons, permittivity and Born charges with their ground state (18 atoms, 72 k-points, further k-points of its own for the field's response): 22 s on 16 vCPUs (AMD EPYC)."]}}